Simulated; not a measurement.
{"material": "amorphous SiO₂/largely crystalline HfO₂ with an oxide layer of Nb, at 3.6×10¹⁴ cations/cm²", "family": "thinner and thicker dipole layers between amorphous silica and largely crystalline hafnia", "design": {"dopant": "Nb", "codopant": null, "share": 50, "cations": 4}, "added_cations_1e14_per_cm2": {"Nb": 3.63}, "method": "Learned potentials made this structure. NEP89 quenched the two films, and PET-MAD relaxed them, and then, with every mass set to 25 u, melted the middle of the stack at 5000 K, held it at 3200 K for 4.5 ps, cooled it to 1400 K in 9 ps and then to 100 K, and relaxed it. r²SCAN at 500 eV (PAW, Γ point, dipole correction) then relaxed it for up to 12 steps, towards 0.12 eV/Å. Atoms tagged 0 stayed where the potentials put them, and those tagged 2 moved as one body. The undoped stacks' and crystalline oxides' values were calculated beforehand in the DFT code, with the same PAW files. A threshold shift is the vacuum step of a blank, which is the same stack with a layer of HfO₂, less this stack's. The blank's layer has as many cations as this one. What HSE06 adds to the blank is taken from a blank with eight. No cell was tested for whether bonds still join the silica to the hafnia.", "check_against_measurements": "At this dose the method failed its check. With La, Al and Y, mean shifts from the blank were 0.165 V off, where predicting no shift gives 0.166, though the three came out in the measured order. From the stack with no layer, which wasn't the check's zero, they were 0.05 V off. The measured values were interpolated or scaled from other doses, and the other elements and quantities are unchecked at this one. No measured shift was compared for Nb.", "limits": "There is no silicon channel, gate metal or fixed charge, and the layer was put at the interface by hand. The potentials have no explicit long-range electrostatics. PET-MAD's energies favour large dipoles more than r²SCAN's do, so it probably exaggerates differences between layers. The slab's free faces can set its gap. The melt's height is fixed by an assumed volume for each oxide, which the added thickness mostly repeats.", "note": "This is one small glass. Its step scatters from glass to glass by 0.6 to 1.2 V, depending on the layer, so only the mean of many is a prediction. A state's shares are as the DFT code divides it among the atoms, and another division would give other shares.", "zero_of_the_shifts": "The blank only adds HfO₂ to HfO₂, which should shift nothing, yet its vacuum step lies 0.21 ± 0.05 V from that of the stack with no layer, for an unknown cause. So the zero of these shifts is unsure by about that much, and those from the blank were mostly more negative than the measured ones.", "threshold_shift_of_all_cells_V": {"mean": -0.245, "standard_error": 0.067, "cells": 128, "mean_from_the_stack_with_no_layer": -0.032}, "r2SCAN": {"vacuum_step_hafnia_less_silica_eV": -1.071, "slab_gap_eV": 3.285, "highest_filled_state_shares": {"Si": 0.0, "O": 0.96, "Hf": 0.04, "Nb": 0.0}, "lowest_empty_state_shares": {"Si": 0.01, "O": 0.33, "Hf": 0.04, "Nb": 0.62}, "threshold_shift_V": -0.11, "largest_force_left_eV_per_angstrom": 0.119, "dopants": {"Nb": {"effective_coordination_number": 4.6, "oxygen_bond_angstrom": 1.917, "share_of_its_oxygens_on_Si": 0.44, "share_of_its_oxygens_on_Hf": 0.56}}, "Si_O_Si_bridges": 43, "oxygens_on_one_Si": 10, "O_O_bonds": 0}, "structure_from_the_learned_potentials": {"cell_angstrom": [10.5, 10.5, 28.0], "elements": "Si O O O O O O O O O Si Si O Si O O O O O Si O O Si Si Si O O Si O O O O O Si Si Si Si O O O Si O Si O O Si O Si O O O O O O O Si Si O O Si O Si Si O O Si O O O O O Si Hf Hf O Hf Hf O O O Hf O Hf O O O O O O O O O O O Hf Hf O O O O O O O O O O O Hf O O O Hf O Hf Hf O Hf O O Hf O Hf Hf O O Hf O O Hf O O Hf Hf O Hf O O O Hf O Hf O O Hf O O Nb O O O O O O Nb O O Nb Nb", "tags": "01001000000011111010000110011010001111010101011010101011001001100001111011121212221222222221112211222112122112121211121212221112211121211112122111111111111111", "positions_angstrom": [[1.001, 0.464, 6.167], [0.311, 9.8, 10.412], [0.733, 9.462, 5.54], [10.414, 1.648, 5.825], [0.726, 9.359, 13.024], [9.079, 9.995, 8.504], [3.467, 5.588, 7.379], [7.79, 6.24, 5.179], [2.524, 7.428, 5.554], [0.857, 7.606, 7.492], [3.625, 1.691, 6.63], [9.263, 5.832, 5.761], [0.105, 3.859, 11.036], [0.038, 1.964, 14.701], [2.442, 5.545, 15.23], [1.172, 2.989, 14.26], [9.219, 5.892, 11.903], [1.061, 4.887, 7.728], [0.378, 1.328, 12.201], [0.24, 6.236, 8.121], [2.949, 3.075, 7.117], [9.174, 3.035, 7.858], [0.988, 7.881, 5.889], [6.031, 7.693, 13.53], [3.748, 3.002, 10.48], [4.939, 6.402, 5.231], [7.831, 2.153, 5.801], [0.783, 2.392, 11.03], [0.082, 6.229, 9.724], [4.55, 7.909, 7.311], [4.569, 1.687, 10.019], [6.599, 3.22, 7.858], [0.977, 0.293, 7.773], [2.572, 4.368, 7.991], [8.158, 5.381, 13.019], [10.497, 0.182, 9.064], [9.707, 5.14, 10.569], [7.219, 9.034, 10.35], [10.41, 6.859, 5.169], [2.65, 9.342, 15.428], [3.802, 6.824, 6.346], [8.453, 4.718, 9.609], [9.294, 2.764, 6.235], [7.262, 6.645, 13.457], [5.089, 1.95, 5.963], [5.7, 8.433, 10.59], [3.091, 4.085, 9.47], [7.906, 3.385, 8.836], [2.401, 2.492, 11.232], [3.947, 0.714, 7.864], [7.26, 4.266, 12.264], [9.305, 6.053, 7.386], [0.176, 1.699, 9.672], [6.349, 5.993, 7.341], [5.347, 7.904, 12.061], [6.487, 3.112, 11.465], [7.565, 9.588, 8.835], [6.233, 4.165, 5.404], [8.838, 10.306, 12.231], [6.339, 5.727, 5.734], [6.504, 0.295, 8.609], [4.937, 0.419, 9.101], [10.444, 10.257, 11.942], [2.498, 0.951, 5.719], [7.126, 8.416, 7.816], [6.422, 2.822, 6.271], [9.533, 4.225, 5.509], [10.025, 2.453, 16.259], [5.598, 7.142, 9.61], [7.35, 2.578, 10.188], [4.676, 9.584, 10.012], [5.906, 7.376, 8.046], [1.578, 3.289, 18.686], [8.75, 5.544, 18.742], [7.472, 2.712, 17.253], [8.814, 7.107, 22.402], [5.485, 8.35, 18.691], [1.81, 8.361, 20.818], [3.632, 8.996, 19.179], [1.813, 0.386, 21.013], [3.562, 9.773, 21.302], [5.312, 8.361, 20.82], [0.726, 6.138, 16.536], [0.066, 5.957, 22.826], [3.562, 3.15, 22.773], [8.813, 5.634, 21.016], [0.063, 8.397, 22.775], [5.311, 3.11, 20.817], [7.059, 3.149, 22.772], [7.062, 8.399, 22.778], [3.564, 0.71, 22.826], [2.073, 10.323, 17.837], [3.501, 4.122, 19.168], [0.447, 7.211, 14.884], [3.563, 4.522, 21.302], [0.063, 9.772, 21.304], [3.996, 1.554, 15.116], [5.026, 7.194, 14.682], [0.063, 3.149, 22.771], [7.062, 0.71, 22.831], [1.813, 3.112, 20.817], [7.06, 9.738, 19.079], [0.008, 4.545, 19.225], [3.563, 5.959, 22.829], [10.266, 7.048, 18.344], [8.812, 8.361, 20.82], [5.315, 0.386, 21.012], [0.213, 0.644, 17.385], [0.692, 0.584, 15.248], [5.312, 5.636, 21.013], [5.013, 6.698, 17.832], [7.062, 9.772, 21.306], [6.246, 1.898, 12.592], [1.814, 7.106, 22.4], [5.26, 3.664, 18.384], [8.992, 1.901, 14.16], [6.805, 0.727, 17.331], [8.812, 0.385, 21.017], [5.08, 1.715, 17.895], [5.313, 1.857, 22.4], [1.331, 4.312, 16.951], [8.812, 1.857, 22.402], [5.312, 7.107, 22.402], [7.061, 5.96, 22.826], [0.34, 1.815, 18.888], [3.595, 0.34, 16.676], [0.071, 9.644, 19.241], [0.063, 0.71, 22.827], [1.814, 1.859, 22.4], [0.216, 8.981, 16.847], [8.731, 0.039, 17.4], [1.726, 8.508, 18.637], [7.061, 4.523, 21.302], [6.722, 0.928, 15.303], [0.064, 4.522, 21.301], [4.467, 4.338, 16.608], [6.682, 3.645, 15.012], [6.987, 4.572, 19.129], [8.926, 8.762, 18.486], [1.815, 5.637, 21.01], [4.038, 6.317, 16.152], [3.559, 8.4, 22.772], [8.812, 3.111, 20.818], [2.682, 3.51, 15.472], [4.176, 3.733, 13.926], [2.344, 7.082, 17.32], [8.45, 3.547, 15.824], [7.612, 7.242, 18.475], [9.137, 9.536, 14.797], [6.604, 9.189, 13.811], [4.999, 3.753, 11.197], [2.438, 2.129, 17.06], [8.898, 4.7, 14.288], [5.446, 2.5, 14.255], [5.3, 9.724, 17.104], [9.111, 5.072, 16.814], [7.961, 10.497, 13.934], [0.87, 9.025, 14.928]]}, "structure_after_r2SCAN": {"cell_angstrom": [10.5, 10.5, 28.0], "elements": "Si O O O O O O O O O Si Si O Si O O O O O Si O O Si Si Si O O Si O O O O O Si Si Si Si O O O Si O Si O O Si O Si O O O O O O O Si Si O O Si O Si Si O O Si O O O O O Si Hf Hf O Hf Hf O O O Hf O Hf O O O O O O O O O O O Hf Hf O O O O O O O O O O O Hf O O O Hf O Hf Hf O Hf O O Hf O Hf Hf O O Hf O O Hf O O Hf Hf O Hf O O O Hf O Hf O O Hf O O Nb O O O O O O Nb O O Nb Nb", "tags": "01001000000011111010000110011010001111010101011010101011001001100001111011121212221222222221112211222112122112121211121212221112211121211112122111111111111111", "positions_angstrom": [[1.001, 0.464, 6.167], [0.313, 9.849, 10.436], [0.733, 9.462, 5.54], [10.414, 1.648, 5.825], [0.764, 9.519, 13.078], [9.079, 9.995, 8.504], [3.467, 5.588, 7.379], [7.79, 6.24, 5.179], [2.524, 7.428, 5.554], [0.857, 7.606, 7.492], [3.625, 1.691, 6.63], [9.263, 5.832, 5.761], [0.116, 3.905, 11.003], [-0.016, 2.151, 14.697], [2.416, 5.756, 15.274], [1.132, 3.175, 14.284], [9.209, 5.93, 11.887], [1.061, 4.887, 7.728], [0.358, 1.417, 12.177], [0.24, 6.236, 8.121], [2.949, 3.075, 7.117], [9.174, 3.035, 7.858], [0.988, 7.881, 5.889], [6.033, 7.801, 13.547], [3.759, 3.021, 10.474], [4.939, 6.402, 5.231], [7.831, 2.153, 5.801], [0.787, 2.439, 10.993], [0.076, 6.264, 9.718], [4.55, 7.909, 7.311], [4.581, 1.709, 10.011], [6.599, 3.22, 7.858], [0.977, 0.293, 7.773], [2.572, 4.368, 7.991], [8.133, 5.462, 13.001], [10.495, 0.196, 9.068], [9.698, 5.174, 10.554], [7.217, 9.04, 10.348], [10.41, 6.859, 5.169], [2.652, 9.543, 15.55], [3.802, 6.824, 6.346], [8.449, 4.73, 9.597], [9.294, 2.764, 6.235], [7.244, 6.728, 13.437], [5.089, 1.95, 5.963], [5.694, 8.452, 10.593], [3.099, 4.102, 9.465], [7.906, 3.385, 8.836], [2.405, 2.506, 11.207], [3.947, 0.714, 7.864], [7.247, 4.324, 12.268], [9.305, 6.053, 7.386], [0.181, 1.728, 9.643], [6.349, 5.993, 7.341], [5.337, 7.976, 12.077], [6.491, 3.149, 11.476], [7.565, 9.588, 8.835], [6.233, 4.165, 5.404], [8.842, 10.355, 12.243], [6.339, 5.727, 5.734], [6.504, 0.295, 8.609], [4.94, 0.431, 9.101], [10.446, 10.339, 11.96], [2.498, 0.951, 5.719], [7.126, 8.416, 7.816], [6.422, 2.822, 6.271], [9.533, 4.225, 5.509], [9.913, 2.658, 16.232], [5.597, 7.157, 9.614], [7.357, 2.599, 10.204], [4.674, 9.601, 10.008], [5.906, 7.376, 8.046], [1.532, 3.576, 18.701], [8.679, 5.822, 18.777], [7.356, 2.972, 17.312], [8.77, 7.407, 22.422], [5.475, 8.607, 18.716], [1.767, 8.661, 20.838], [3.606, 9.3, 19.16], [1.77, 0.687, 21.032], [3.519, 10.073, 21.322], [5.269, 8.661, 20.84], [0.678, 6.364, 16.599], [0.022, 6.257, 22.846], [3.519, 3.45, 22.793], [8.77, 5.935, 21.036], [0.019, 8.697, 22.794], [5.268, 3.411, 20.836], [7.015, 3.449, 22.792], [7.019, 8.7, 22.797], [3.521, 1.01, 22.846], [2.01, 10.632, 17.914], [3.466, 4.401, 19.188], [0.436, 7.441, 14.967], [3.52, 4.822, 21.321], [0.019, 10.072, 21.324], [4.003, 1.726, 15.208], [5.037, 7.319, 14.712], [0.02, 3.449, 22.791], [7.018, 1.01, 22.851], [1.77, 3.412, 20.836], [7.022, 10.038, 19.12], [-0.022, 4.869, 19.233], [3.52, 6.26, 22.849], [10.159, 7.315, 18.332], [8.768, 8.662, 20.84], [5.271, 0.686, 21.032], [0.163, 0.91, 17.419], [0.688, 0.811, 15.295], [5.268, 5.936, 21.033], [4.97, 6.97, 17.861], [7.019, 10.072, 21.326], [6.238, 1.963, 12.62], [1.771, 7.407, 22.42], [5.225, 3.884, 18.433], [8.992, 1.994, 14.077], [6.774, 0.955, 17.356], [8.768, 0.685, 21.037], [5.025, 1.917, 17.984], [5.27, 2.157, 22.42], [1.222, 4.507, 16.927], [8.769, 2.158, 22.421], [5.269, 7.407, 22.422], [7.018, 6.26, 22.846], [0.266, 2.127, 18.889], [3.582, 0.589, 16.812], [0.023, 9.923, 19.268], [0.02, 1.01, 22.847], [1.77, 2.159, 22.42], [0.228, 9.251, 16.907], [8.693, 0.281, 17.42], [1.697, 8.788, 18.653], [7.018, 4.823, 21.321], [6.743, 1.118, 15.319], [0.02, 4.823, 21.321], [4.425, 4.567, 16.651], [6.618, 3.831, 15.02], [6.926, 4.847, 19.158], [8.885, 9.029, 18.533], [1.772, 5.937, 21.03], [4.003, 6.534, 16.2], [3.515, 8.7, 22.792], [8.768, 3.411, 20.838], [2.644, 3.726, 15.488], [4.147, 3.85, 13.927], [2.283, 7.276, 17.407], [8.362, 3.78, 15.871], [7.528, 7.53, 18.562], [9.155, 9.725, 14.846], [6.619, 9.294, 13.824], [5.003, 3.781, 11.188], [2.425, 2.403, 17.112], [8.871, 4.819, 14.298], [5.421, 2.626, 14.269], [5.314, 9.956, 17.122], [8.969, 5.313, 16.848], [7.966, 10.629, 13.938], [0.885, 9.251, 14.995]]}, "run_times": ["melt and quench of 2 cells with the learned potential PET-MAD, 64 runs (158 atoms): 1,985 to 5,702 s each on 4 vCPUs (AMD EPYC, Intel Xeon).", "r²SCAN relaxation, 128 runs (158 atoms): 85 to 743 s each on 16 vCPUs (AMD EPYC, Intel Xeon).", "HSE06 single point, 4 runs (158 atoms): 402 to 542 s each on 16 vCPUs (AMD EPYC)."]}